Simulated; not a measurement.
{"formula": "ScHf2Pt2", "space_group": "P4/mbm", "property": "relaxed structure and formation energy", "method": {"name": "r²SCAN", "program": "dft", "known_error": "On alloys and other crystals with few anions or none in our tests, it missed measured formation enthalpies by 0.05 eV per atom and volumes by 1.5% on average. Its competing phases and elements may have used any of our builds. Put on one zero, their energies agreed within 0.13 meV per atom in nine of ten, but about one magnetic run in fifty ended in another state."}, "notes": ["A learned potential took the relaxation's first steps, and DFT finished it. No distortion of lower symmetry was looked for, except any that an order of spins or orbitals brings, so the crystal may be unstable against one.", "The values with spin–orbit coupling rest on a further run, with no atom moved. All the others leave it out.", "The hull is built from a list of measured and predicted phases of these elements, in the same method. Most of those were relaxed by a learned potential and then loosely by DFT, which in a few left the potential's cell as it was.", "In our tests the cohesive energies of 22 transition metals missed by 0.4 eV per atom on average, and a compound carries its elements' errors in proportion.", "The states at the Fermi level are averaged over about 0.1 eV.", "The formation energy is relative to hcp Sc (ferromagnetic in r²SCAN, unlike the real metal; the moments lower that metal by about 40 meV per Sc atom), hcp Hf and fcc Pt.", "Our list of phases has no other structure of this formula, so none was compared."], "structure": {"cell": {"a": 7.583, "c": 3.389}, "sites": [["Sc", "2a", 0, 0, 0], ["Hf", "4h", 0.1651, 0.6651, 0.5], ["Pt", "4g", 0.3662, 0.8662, 0]], "relaxed_in": "r²SCAN", "before_relaxation": {"source": "a calculated one from the Alexandria database", "space_group": "P4/mbm", "cell": {"a": 7.607, "c": 3.399}, "sites": [["Sc", "2a", 0, 0, 0], ["Hf", "4h", 0.1654, 0.6654, 0.5], ["Pt", "4g", 0.3661, 0.8661, 0]]}}, "values": {"formation_energy_eV_per_atom": -0.983, "energy_above_hull_meV_per_atom": 105, "cohesive_energy_eV_per_atom": 6.61, "band_gap_eV": 0.0, "states_at_fermi_level_per_eV_per_atom": 0.77, "unenhanced_sommerfeld_coefficient_mJ_per_K2_per_mol_of_atoms": 1.83, "density_g_per_cm3": 13.5, "volume_Å3_per_atom": 19.49, "magnetic_order": "none", "formation_energy_with_spin_orbit_eV_per_atom": -0.987, "band_gap_with_spin_orbit_eV": 0.0, "states_at_fermi_level_with_spin_orbit_per_eV_per_atom": 0.78, "dimensions_of_bonding": 3, "is_polar": false, "nearest_neighbours_Å": {"Hf–Pt": 2.74, "Sc–Pt": 2.96}, "neighbours": {"Sc": "4 Pt at 2.96 Å, 8 Hf at 3.30 Å and 2 Sc at 3.39 Å", "Hf": "6 Pt (2 at 2.74 and 4 at 2.84 Å), 4 Sc at 3.30 Å and 3 Hf (2 at 3.39 and 1 at 3.54 Å)", "Pt": "6 Hf (2 at 2.74 and 4 at 2.84 Å), 1 Pt at 2.87 Å and 2 Sc at 2.96 Å"}, "lowest_mixture_of_other_formulas": [{"formula": "ScHfPt", "space_group": "Pnma", "share_of_atoms": 0.6, "formation_energy_eV_per_atom": -1.0, "structure_is_by_analogy": true}, {"formula": "HfPt", "space_group": "Cmcm", "share_of_atoms": 0.4, "formation_energy_eV_per_atom": -1.221, "structure_is_from": "the Materials Project"}], "energy_above_that_mixture_meV_per_atom": 105}, "notes_on_the_results": {"notes": ["No lower state came from starting with parallel or opposed spins."]}, "run_times": {"relaxation_and_ground_state": ["The learned potential PET-MAD, first guess at the structure, which DFT may not use (10 atoms): 17 s on 4 vCPUs (AMD EPYC).", "r²SCAN single point, 7 runs (10 atoms): from 17 s (192 k-points, light settings) to 63 s (192 k-points, spin-polarised, light settings) on 4 vCPUs (Intel Xeon), summing to 4.1 min.", "r²SCAN single point, 3 runs (20 atoms, 96 k-points, spin-polarised, light settings): 19 to 43 s each on 16 vCPUs (Intel Xeon), summing to 82 s.", "r²SCAN relaxation (10 atoms, 192 k-points, 5 steps): 42 s on 4 vCPUs (Intel Xeon).", "r²SCAN single point with band energies (10 atoms, 216 k-points, bands at 138 k-points): 15 s on 16 vCPUs (Intel Xeon).", "r²SCAN single point with density of states (10 atoms, 108 k-points, 864-point k-mesh for the density of states): 33 s on 4 vCPUs (Intel Xeon).", "r²SCAN+SOC single point with density of states (10 atoms, 108 k-points, 864-point k-mesh for the density of states): 41 s on 16 vCPUs (Intel Xeon).", "Together these used 59 vCPU-minutes."]}}